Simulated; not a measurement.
{"formula": "AgZnVO4", "space_group": "I-4", "property": "point defect", "of": {"defect": "Zn on Ag's site"}, "method": {"name": "r²SCAN supercell at one k-point, searched from several starting structures in PBEsol, relaxed in VASP, given its energies by single points in our DFT code, corrected for its size, and set against HSE06's band edges", "program": "VASP 6.6.1 for the supercells' structures, with our DFT code for their energies, our DFT code for the band edges and the permittivity, our DFT code for the search for higher spins, and pydefect 0.10.1 for the correction", "known_error": "This sort of defect wasn't checked systematically, but donors' levels deeper than 0.1 eV were 0.4 eV from measured ones on average, and anion vacancies' 0.6 eV; formation energies were 0.5 eV off for Schottky and Frenkel pairs, nearly all in halides, and a like calculation of neutral oxygen vacancies was 0.8 eV off. All those tests but the oxygen vacancies' had VASP's energies for the supercells, and not our DFT code's. For those energies the cells weren't relaxed again in our DFT code, which would usually change the energies only slightly. A capture's relaxation and emission peak are more sensitive to that."}, "notes": ["Charges from +1 to −1 were calculated, in a supercell of 56 atoms whose images lie 10.2 Å apart. There, at one mean-value k-point, away from Γ, VASP relaxed ten defect structures with PBEsol, and then, with r²SCAN, the best at each charge that the defect held. A relaxation stops, often at its first step in the second functional, once it is predicted to gain under 4 meV more in the first or 8 meV in the second, and that gain is counted. One that runs out of steps may have up to 50 meV left. The size correction (after Kumagai and Oba) uses a static permittivity of 7.2 to 9.7 by axis.", "The remaining notes are on the crystal's structure and ground state.", "r²SCAN puts Cu's and Ag's filled d levels too high, so such a compound's gap is typically 0.8 to 1.5 eV too narrow, and can close."], "caution": "Some of these results are doubtful; see the notes after them.", "values": {"host_band_gap_eV": 3.77, "stable_charges": [1, 0], "further_charges_may_be_stable": true, "transition_levels": [{"charges": "+1/0", "above_valence_band_eV": 2.96, "below_conduction_band_eV": 0.81}], "formation_energy_with_fermi_level_at_valence_band_top_eV": {"+1": -0.92, "0": 2.03}, "formation_energy_with_fermi_level_in_mid_gap_eV": 0.96, "growth_for_these_energies": {"chemical_potentials_from_elements_at_0_K_eV": {"Zn": -2.58, "Ag": 0.0}, "in_equilibrium_with": ["the phases into which the crystal would decompose, in its place", "elemental Ag", "solid Ag₃VO₄ from the Materials Project", "solid Zn₃V₂O₈ from the Materials Project", "solid Zn₂V₂O₇ from the Materials Project"]}, "unpaired_electrons": {"+1": 0, "0": 1}, "capture_of_a_carrier": {"charge_before": 0, "captures": "hole", "zero_phonon_line_eV": 2.96, "relaxation_energy_eV": 0.31, "mean_phonon_energy_meV": null, "huang_rhys_factor": null, "classical_barrier_to_nonradiative_capture_eV": null, "emission_peak_if_radiative_eV": 2.65, "emission_width_at_300_K_eV": 0.3}}, "structure": {"cell": {"a": 5.113, "c": 8.162}, "sites": [["Ag", "2a", 0, 0, 0], ["Zn", "2b", 0, 0, 0.5], ["V", "2c", 0, 0.5, 0.25], ["O", "8g", 0.1582, 0.2746, 0.3704]], "relaxed_in": "r²SCAN", "starting_structure": "a calculated one from the Alexandria database"}, "ground_state": {"method": "r²SCAN", "program": "our DFT code", "energy_above_hull_meV_per_atom": 19, "magnetic_order": "none"}, "notes_on_the_results": {"notes": ["Aligned by the mean electrostatic potential, HSE06's valence-band top lies 0.79 eV below r²SCAN's, and its conduction-band bottom 0.55 eV above r²SCAN's, whose gap is 2.43 eV with the supercell's settings. Unless it is said below, a deep level stays put while those edges move, so its depth changes by that edge's shift.", "The formation energies and levels are from single points in our DFT code with r²SCAN, at the same k-point, on the structures that VASP relaxed: the perfect cell's and the defect's at charges of +1, 0 and −1. The elements' energies are our DFT code's too, as the chemical potentials are. The structures, the spins, the orbitals that decide which states count and the relaxation that follows a capture are VASP's. So are r²SCAN's own gap and band edges above, and the energy by which the perfect crystal traps a carrier, which therefore compares only roughly with the energies here.", "At a charge of +1, it has 4 O at 2.04 Å, where Ag had 4 O at 2.35 Å. At a charge of 0, with one unpaired electron and 75% of the atoms' spin on four V, it has 4 O at 2.04 Å, where Ag had 4 O at 2.35 Å. At a charge of −1, with two unpaired electrons and 68% of the atoms' spin on three V, it has 4 O at 1.99 to 2.05 Å, where Ag had 4 O at 2.35 Å.", "By these energies the crystal can't form from O₂ at 1000 K and 1 bar (−1.10 eV for O), so, of the growths that its competing phases allow, the one that needs the least of that gas is taken, whether or not it is the best. These energies put the crystal 19 meV per atom above its competing phases of other formulas, which is within the functional's error, so it is taken as level with them, which narrows the chemical potentials' range or fixes them.", "Where a closed shell's last filled and first empty orbitals lay close in energy and were at least partly localised, our DFT code relaxed it in r²SCAN both without spin and as a triplet. For the charge of −1, where they lay 0.15 eV apart, the triplet was then relaxed in VASP too, and there it lies 1.35 eV lower than the closed shell once the spread carriers have moved with the band edges (0.25 eV lower before), and so takes its place. No state with opposed spins and no net moment was sought.", "At a charge of 0 the defect can capture a hole from the valence-band top, which frees 2.96 eV. The atoms then move, by 0.8 amu^½ Å in mass-weighted distance, and give 0.31 eV to phonons, so the emission peaks at 2.65 eV. Of that relaxation, 0.23 eV is the correction for the cell's size, mostly for the ions' polarisation beyond it. The motion and its forces are only those within the cell. They relax too little within the cell for the phonons' energy to be told from noise, but by a classical estimate the band is 0.30 eV wide at half its height at 300 K. As it came, that energy is 85 meV, for a Huang–Rhys factor of 3.7, which is only for information. The two states' parabolas cross 5.7 eV up, which is the classical barrier to capture without light. Any error in HSE06's gap passes into these energies. With so little relaxation the barrier can't be told from noise either. The hole is taken from its band's edge, though by this method it first traps itself in this crystal, by 0.53 eV, which would lower the zero-phonon line by as much. In our tests in GaN, this method's emission peaks were 0.15 to 0.9 eV too low.", "At a charge of −1 the extra electrons spread widely from each of the search's usual starting structures that settled in PBEsol, whose conduction band lies too low. So four distorted starting structures were relaxed again at a k-point where that band lies 0.24 eV higher. None gave a settled structure with those electrons localised in the gap. The triplet at that charge comes from a separate test. A DX centre isn't ruled out.", "At a charge of −1, but for the move of the conduction-band bottom to HSE06's, electrons are bound hardly more deeply than in the perfect crystal, if at all, and may lie on the host. So that charge isn't counted. Whether a charge more negative than 0 is stable isn't known, since that turns on an energy that this method can't give.", "These numbers aren't settled, and are only for information. With the Fermi level at the valence-band top, the formation energy came out at 5.47 eV at a charge of −1. Counted from the valence-band top, the runs put the level (0/−1) at 3.44 eV.", "With the Fermi level less than 0.92 eV above the valence-band top its energy is below zero, so it would form until it had pushed the Fermi level back.", "Each charge's spin was chosen at a k-point that splits degenerate levels, and in PBEsol unless another came close there or a triplet was run as above, so a higher one may be the true one. Only the nearest neighbours are listed, so longer bonds may be left out. In such a compound of V, HSE06's gap may be too wide as well as too narrow, and the levels' depths err with it. The edges' error also passes into the formation energies of charged states, and of those with a shallow or localised carrier."]}, "run_times": {"this_property": ["Our DFT code, r²SCAN single point (7 atoms, 5×5×5 k-mesh): 8 s on 4 vCPUs (Intel Xeon).", "Our DFT code, HSE06 single point with band energies (7 atoms, 5×5×5 k-mesh, bands at 3 k-points): 27 s on 16 vCPUs (AMD EPYC).", "Our DFT code, r²SCAN single point with band energies (7 atoms, 6×6×6 k-mesh, bands at 4 k-points): 11 s on 4 vCPUs (Intel Xeon).", "Our DFT code, r²SCAN DFPT Γ-point phonons, permittivity and Born charges with their ground state (7 atoms, 128 k-points, further k-points of its own for the field's response): 17 s on 16 vCPUs (AMD EPYC).", "pydefect, finite-size charge corrections, 14 runs: 2 to 4 s each on 4 vCPUs, summing to 38 s.", "Our DFT code, r²SCAN relaxation of a supercell's atoms, to compare its spins, 2 runs (56 atoms, 1 k-point): 87 s (2 steps) and 4.2 min (spin-polarised, 5 steps) on 4 vCPUs (Intel Xeon).", "Our DFT code, r²SCAN single point, 4 runs (56 atoms, 1 k-point): from 27 s to 98 s (spin-polarised) on 4 vCPUs (Intel Xeon), summing to 3.7 min.", "Its runs, timed or not, include those on the perfect crystal, and any on an element, but not those behind its hull of competing phases."]}}